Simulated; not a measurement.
{"material": "GaN with Mg on 16.7% of the cation sites and Ti on 16.7% of the cation sites, as a (0001) film at -2% biaxial strain", "wanted": "its permittivity, stiffness and piezoelectric constants", "series": ["GaN with n Mg on cation sites and n Ti on cation sites, in a cell of 48 formula units, as a film at -2% strain: the number n changes", "GaN with 8 Mg on cation sites and 8 Ti on cation sites, in a cell of 48 formula units, as a film: the strain changes", "GaN with 8 X on cation sites and 8 Ti on cation sites, in a cell of 48 formula units, as a film at -2% strain: the element X changes", "GaN with 8 Mg on cation sites and 8 X on cation sites, in a cell of 48 formula units, as a film at -2% strain: the element X changes"], "method": "Plane-wave PAW DFT in our DFT code, at 0 K, in a neutral periodic cell of 48 formula units, Ga32Mg8Ti8N48, with a smooth cutoff centred at 570 eV (510 in HSE06). Structures were searched with the learned potential PET-MAD, and relaxed on the forces of r²SCAN+rVV10. The cations are in one fixed quasi-random arrangement. The film is a bulk cell with no surfaces, whose plane is held at this strain from the same composition's stress-free wurtzite phase (positive is tensile). Its height is free. Values in r²SCAN, PBEsol and LDA are each relaxed again in that functional, on its own lattice. Gaps are between the last filled and the first empty level on four k-points that include Γ, after a search for lower electronic states, and HSE06's are on the r²SCAN+rVV10 structures. Optical permittivities and Born charges are by perturbation theory, on k-points that our DFT code refines. The ions' harmonic response, the stiffness and the Berry phases are by finite differences on a shifted 2×2×2 k-mesh.", "definitions": "Permittivities are relative and at fixed strain, stiffnesses are at fixed field, and piezoelectric constants are the proper ones. All are those of one domain, with no part from moving walls, hopping defects or a change of phase. Axis 3 is c, from a cation to the anion that it bonds along c, and the tensors are averaged about it. d33f = e33/C33 and e31f = e31 − e33·C13/C33 are a clamped film's, kt² = e33²/(e33² + ε₀·ε33·C33), and the sound speed is the longitudinal one at open circuit. Stiffnesses are the slopes of the stress in the strained state, and C13 is that of σ3. The effective polar frequency is that at which one vibration with all the Born charges' strength would give the ions' part of the permittivity. The shifts are means along axis 3, for a field or a strain along it, and linearity is tested only there. Coordinations are Hoppe's effective ones.", "known_errors": ["Mean errors of r²SCAN+rVV10 against measurements at room temperature, with marks that were set beforehand: undoped wurtzites' stiffness, 5% on 15 values (mark 10%); undoped wurtzites' piezoelectric constants, 17% on 6 values (mark 20%); undoped wurtzites' static permittivity, 8% on 5 values (mark 15%); d33 in wurtzite alloys other than AlScN, 57% on 4 values (mark 30%), which misses; their gain in d33, 37% on 6 changes with doping (mark 50%); wurtzites' optical permittivity, 12% on 11 values (mark 10%) and 37% on 5 changes with doping (mark 50%), which misses.", "For GaN alone, the sizes were off by these amounts: static permittivity +0 to +1% (2 values); stiffness −2 to +5% (5 values); optical permittivity +1% (1 value).", "Most alloys' measured values are films' or resonators', and laboratories differ by up to about half, so that error may not all be the method's. Strained films, GaN's piezoelectric constants and hosts other than AlN, GaN and ZnO weren't checked against measurements.", "Against denser k-meshes, in three alloys, the semilocal permittivities, stiffnesses and e33 moved by 0.2% at most, and the shears' e by under 2%.", "In 8 polar cells VASP, along our DFT code's patterns of shifts, differed on average by 12.6% in the ions' part of ε33, 1.2% in e33 and 0.3% in C33.", "In 12 nitride alloys, the standard deviation between two or three quasi-random arrangements was 0 to 8% in e33, 1 to 12% in d33f and 0 to 5% in ε33."], "phases": {"wurtzite": {"static_permittivity_33": {"r²SCAN+rVV10": 11.88, "r²SCAN": 11.99, "PBEsol": 12.74, "LDA": 12.33}, "static_permittivity_11": {"r²SCAN+rVV10": 10.37, "r²SCAN": 10.42, "PBEsol": 11.09, "LDA": 10.78}, "optical_permittivity_33": {"r²SCAN+rVV10": 6.01, "r²SCAN": 5.99, "PBEsol": 6.58, "LDA": 6.49}, "optical_permittivity_11": {"r²SCAN+rVV10": 5.73, "r²SCAN": 5.71, "PBEsol": 6.26, "LDA": 6.16}, "e33_C_per_m2": {"r²SCAN+rVV10": 0.74, "r²SCAN": 0.67, "PBEsol": 0.72, "LDA": 0.8}, "e31_C_per_m2": {"r²SCAN+rVV10": -0.59, "r²SCAN": -0.56, "PBEsol": -0.59, "LDA": -0.62}, "e15_C_per_m2": {"r²SCAN+rVV10": -0.35, "r²SCAN": -0.33, "PBEsol": -0.35, "LDA": -0.37}, "d33f_pm_per_V": {"r²SCAN+rVV10": 2.18, "r²SCAN": 1.99, "PBEsol": 2.28, "LDA": 2.37}, "e31f_C_per_m2": {"r²SCAN+rVV10": -0.84, "r²SCAN": -0.79, "PBEsol": -0.85, "LDA": -0.91}, "thickness_coupling_kt2_percent": {"r²SCAN+rVV10": 1.5, "r²SCAN": 1.2, "PBEsol": 1.4, "LDA": 1.7}, "C33_GPa": {"r²SCAN+rVV10": 337, "r²SCAN": 334, "PBEsol": 318, "LDA": 338}, "C11_GPa": {"r²SCAN+rVV10": 328, "r²SCAN": 327, "PBEsol": 308, "LDA": 326}, "C12_GPa": {"r²SCAN+rVV10": 155, "r²SCAN": 151, "PBEsol": 147, "LDA": 158}, "C13_GPa": {"r²SCAN+rVV10": 118, "r²SCAN": 114, "PBEsol": 114, "LDA": 123}, "C44_GPa": {"r²SCAN+rVV10": 74, "r²SCAN": 75, "PBEsol": 68, "LDA": 71}, "sound_speed_along_c_km_per_s": {"r²SCAN+rVV10": 8.05, "r²SCAN": 8.02, "PBEsol": 7.83, "LDA": 7.97}, "gap_eV": {"r²SCAN+rVV10": 1.74, "r²SCAN": 1.75, "PBEsol": 1.46, "LDA": 1.42, "HSE06": 2.63}, "lattice_constants_A": {"r²SCAN+rVV10": [3.164, 5.253], "r²SCAN": [3.17, 5.263], "PBEsol": [3.168, 5.262], "LDA": [3.139, 5.216]}, "what_explains_them_in_r²SCAN+rVV10": {"c_over_a": 1.66, "mean_u": 0.3739, "least_and_most_buckling_of_a_column_A": [0.59, 0.72], "volume_per_cation_site_A3": 22.78, "density_g_per_cm3": 5.287, "by_element": {"Ga": {"coordination": 3.9, "bond_A": 1.931, "bader_charge_e": 1.66, "born_charge_11_33_e": [2.7, 2.83], "shift_against_N_pm_per_MV_per_cm": 0.26, "shift_against_N_pm_per_percent_of_strain": 0.72}, "Mg": {"coordination": 3.9, "bond_A": 2.029, "bader_charge_e": 1.69, "born_charge_11_33_e": [1.9, 2.06], "shift_against_N_pm_per_MV_per_cm": 0.25, "shift_against_N_pm_per_percent_of_strain": 1.15}, "Ti": {"coordination": 3.9, "bond_A": 1.911, "bader_charge_e": 2.03, "born_charge_11_33_e": [3.54, 3.71], "shift_against_N_pm_per_MV_per_cm": 0.22, "shift_against_N_pm_per_percent_of_strain": 1.21}, "N": {"coordination": 3.9, "bond_A": 1.941, "bader_charge_e": -1.73, "born_charge_11_33_e": [-2.7, -2.85]}}, "mean_stress_in_the_plane_GPa": -7.6, "effective_polar_frequency_11_33_per_cm": [567, 529], "ions'_part_of_the_permittivity_33": {"linear": 5.87, "between fields of ±1 MV/cm": 5.87}, "with_the_ions_clamped": {"e33_C_per_m2": -0.98, "C33_GPa": 431}, "ions'_part_of_e33_C_per_m2": {"linear": 1.72, "between strains of ±0.5%": 1.72}}}}, "changes": {"from": "GaN with Mg on 16.7% of the cation sites and Ti on 16.7% of the cation sites, as a (0001) film at 0% biaxial strain", "the wurtzite phase's static permittivity along c": {"r²SCAN+rVV10": -0.6, "r²SCAN": -0.59, "PBEsol": -0.67, "LDA": -0.65, "methods_agree_on_the_sign": "yes"}, "the wurtzite phase's e33, in C/m²": {"r²SCAN+rVV10": -0.41, "r²SCAN": -0.4, "PBEsol": -0.42, "LDA": -0.43, "methods_agree_on_the_sign": "yes"}, "the wurtzite phase's d33 with its plane clamped, in pm/V": {"r²SCAN+rVV10": -1.78, "r²SCAN": -1.72, "PBEsol": -1.89, "LDA": -1.87, "methods_agree_on_the_sign": "yes"}, "the wurtzite phase's thickness coupling kt², in %": {"r²SCAN+rVV10": -2.5, "r²SCAN": -2.3, "PBEsol": -2.5, "LDA": -2.6, "methods_agree_on_the_sign": "yes"}, "the wurtzite phase's C33, in GPa": {"r²SCAN+rVV10": 46, "r²SCAN": 44, "PBEsol": 44, "LDA": 48, "methods_agree_on_the_sign": "yes"}}, "r²SCAN+rVV10_structure_of_the_wurtzite_phase": {"cell_A": [[9.493, 0.0, 0.0], [0.0, 10.961, 0.0], [0.0, 0.0, 10.506]], "fractional_positions": {"Ga": "0.9958 0.9994 0.9980; 0.1681 0.2462 0.0029; 0.0041 0.1639 0.2507; 0.9980 0.0018 0.5035; 0.1683 0.2482 0.5041; 0.0013 0.1669 0.7497; 0.1663 0.4135 0.7455; 0.9950 0.6679 0.2546; 0.1659 0.9227 0.2513; 0.0004 0.4980 0.5066; 0.9958 0.6673 0.7449; 0.1675 0.9201 0.7476; 0.3303 0.1648 0.2524; 0.5001 0.4126 0.2537; 0.5003 0.2458 0.5043; 0.3332 0.5006 0.0014; 0.5035 0.7525 0.9906; 0.5021 0.9236 0.2538; 0.5075 0.7559 0.5043; 0.4994 0.9151 0.7503; 0.8343 0.2454 0.9960; 0.6658 0.1631 0.2531; 0.6662 0.9999 0.5024; 0.8342 0.2455 0.5027; 0.6642 0.1663 0.7453; 0.8310 0.4144 0.7458; 0.6640 0.4996 0.9951; 0.8309 0.9214 0.2539; 0.6694 0.4990 0.5047; 0.8323 0.7544 0.5044; 0.6669 0.6666 0.7494; 0.8339 0.9202 0.7532", "Mg": "0.1683 0.4130 0.2518; 0.3361 0.9989 0.9973; 0.3354 0.0016 0.5013; 0.3358 0.1641 0.7479; 0.5007 0.4155 0.7471; 0.3333 0.6701 0.7487; 0.6668 0.9996 0.9961; 0.8288 0.7541 0.9964", "Ti": "0.9992 0.4984 0.9961; 0.1633 0.7515 0.9983; 0.1647 0.7522 0.4993; 0.4998 0.2507 0.9994; 0.3354 0.6687 0.2442; 0.3328 0.4983 0.5007; 0.8352 0.4134 0.2492; 0.6685 0.6672 0.2502", "N": "0.9980 0.9986 0.1867; 0.1653 0.2437 0.1850; 0.0008 0.1667 0.4360; 0.1669 0.4200 0.4452; 0.0001 0.0022 0.6864; 0.1596 0.2520 0.6863; 0.0023 0.1677 0.9370; 0.1652 0.4177 0.9387; 0.9916 0.5035 0.1825; 0.1631 0.7489 0.1890; 0.9984 0.6646 0.4395; 0.1558 0.9100 0.4352; 0.9981 0.5000 0.6905; 0.1554 0.7531 0.6776; 0.0059 0.6589 0.9334; 0.1588 0.9085 0.9359; 0.3334 0.9976 0.1950; 0.5011 0.2499 0.1888; 0.3328 0.1759 0.4342; 0.5035 0.4183 0.4376; 0.3328 0.9904 0.6916; 0.5071 0.2475 0.6815; 0.3377 0.1771 0.9443; 0.4967 0.4176 0.9466; 0.3418 0.5064 0.1899; 0.5032 0.7495 0.1879; 0.3351 0.6683 0.4310; 0.5086 0.9131 0.4347; 0.3246 0.4987 0.6757; 0.5084 0.7493 0.6826; 0.3275 0.6678 0.9491; 0.5014 0.9092 0.9317; 0.6678 0.0013 0.1918; 0.8341 0.2509 0.1862; 0.6690 0.1673 0.4364; 0.8364 0.4151 0.4333; 0.6687 0.9997 0.6862; 0.8349 0.2494 0.6869; 0.6653 0.1775 0.9328; 0.8343 0.4161 0.9369; 0.6700 0.4983 0.1889; 0.8298 0.7502 0.1968; 0.6708 0.6645 0.4330; 0.8347 0.9175 0.4393; 0.6754 0.5038 0.6842; 0.8330 0.7521 0.6879; 0.6611 0.6596 0.9351; 0.8402 0.9210 0.9318"}}, "run_times": ["one phase's search with PET-MAD, and its r²SCAN+rVV10 relaxations in our DFT code, 2 runs (96 atoms): 184 to 188 s each on 8 vCPUs (AMD EPYC).", "one phase's r²SCAN+rVV10 relaxations in our DFT code as a clamped film, with starts and steps from PET-MAD (96 atoms): 164 s on 8 vCPUs (Intel Xeon).", "r²SCAN+rVV10 relaxations and responses to fields and strains, for 1 phase, in our DFT code (96 atoms): 1,965 s on 16 vCPUs (AMD EPYC).", "the phases relaxed again in r²SCAN, in our DFT code, with steps from PET-MAD (96 atoms): 176 s on 8 vCPUs (Intel Xeon).", "r²SCAN relaxations and responses to fields and strains, for 1 phase, in our DFT code (96 atoms): 1,490 s on 16 vCPUs (AMD EPYC).", "the phases relaxed again in PBEsol, in our DFT code, with steps from PET-MAD (96 atoms): 86 s on 8 vCPUs (Intel Xeon).", "PBEsol relaxations and responses to fields and strains, for 1 phase, in our DFT code (96 atoms): 1,527 s on 16 vCPUs (AMD EPYC).", "the phases relaxed again in LDA, in our DFT code, with steps from PET-MAD (96 atoms): 63 s on 8 vCPUs (AMD EPYC).", "LDA relaxations and responses to fields and strains, for 1 phase, in our DFT code (96 atoms): 1,390 s on 16 vCPUs (Intel Xeon).", "HSE06 single points in our DFT code, with a search for lower electronic states (96 atoms): 14 s on one H100."]}